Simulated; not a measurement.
{"formula": "K2SiH5F", "space_group": "I4mm", "property": "refractive index and optical absorption", "method": {"name": "r²SCAN by independent particles, moved to HSE06's gap, without excitons, local fields, phonons or spin–orbit coupling", "program": "dft", "known_error": "In our tests on 54 crystals with direct gaps over 1.2 eV, it missed the refractive index measured below the gap by 3% on average, while Abbe numbers were about a quarter too high, and absorption near the edge was often only half the measured."}, "notes": ["The onsets share the error of HSE06's gap. In our tests on 150 semiconductors to which it gave 1 to 4 eV, HSE06 missed the measured gap by 0.3 eV on average, and was up to about 1 eV too narrow in ionic ones.", "The remaining notes are on the crystal's structure and ground state.", "The gap in r²SCAN is typically 20 to 30% too narrow, by our tests."], "values": {"refractive_index_at_long_wavelengths": 1.61, "electronic_permittivity": 2.59, "refractive_index_at_589_nm": 1.64, "refractive_index_at_589_nm_by_polarisation": {"across c": 1.65, "along c": 1.61}, "birefringence_at_long_wavelengths": 0.029, "birefringence_at_589_nm": 0.034, "abbe_number": 36, "onset_of_direct_absorption_at_1_per_μm_eV": 5.07, "onset_above_band_gap_eV": 1.14, "onset_of_direct_absorption_at_10_per_μm_eV": 5.66, "direct_absorption_at_589_nm_per_μm": 0, "efficiency_of_an_ideal_solar_cell_0.5_μm_thick_by_direct_absorption_percent": 0.0}, "structure": {"cell": {"a": 5.488, "c": 7.984}, "sites": [["K", "4b", 0, 0.5, 0], ["Si", "2a", 0, 0, 0.2398], ["H", "2a", 0, 0, 0.042], ["H", "8c", 0.2044, 0.2044, 0.2428], ["F", "2a", 0, 0, 0.463]], "relaxed_in": "r²SCAN", "starting_structure": "a calculated one from the Alexandria database"}, "ground_state": {"method": "r²SCAN", "program": "dft", "energy_above_hull_meV_per_atom": 0, "magnetic_order": "none"}, "notes_on_the_results": {"notes": ["Every transition is moved up by 0.63 eV, which makes the least direct gap 4.32 eV, as in HSE06. The band gap in HSE06 is 3.93 eV, and without phonons nothing is absorbed between the two.", "The transition across r²SCAN's least direct gap, at Γ, is forbidden or nearly so: its Kane energy 2|p|²/m is under 0.01 eV. The first transition at that point whose mean Kane energy is 1 eV or more lies 1.52 eV higher.", "Direct absorption that is under 1 per μm, but can still matter in a thick piece, begins at the least direct gap of 4.32 eV.", "Some polarisation reaches 1 per μm at 4.98 eV, and at 5.82 eV all of them do, a spread of 0.84 eV. By axis, it is first reached at 4.98 eV across c and 5.82 eV along c.", "Up to 11 eV, the mean ε₂, smoothed by 0.1 eV, has peaks of 4.1 at 8.1 eV and 3.2 at 8.9 eV."]}, "run_times": {"this_property": ["HSE06 single point with band energies (9 atoms, 75 k-points, bands at 1 k-point): 20 s on 16 vCPUs (Intel Xeon).", "r²SCAN single point with independent-particle optics (9 atoms, 5×5×5 k-mesh, 44 bands, k·p interpolation between the k-points): 10 s on 4 vCPUs (AMD EPYC).", "r²SCAN single point with independent-particle optics (9 atoms, 5×5×5 k-mesh, 1 k-point for the optics, 16 empty bands): 3 s on 4 vCPUs (AMD EPYC).", "Together these used 6.2 vCPU-minutes."]}}